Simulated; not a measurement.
{"formula": "LaNiO2", "space_group": "P4/mmm", "property": "relaxed structure and ground state", "method": {"name": "r²SCAN0", "program": "dft", "in_general": "The crystal is relaxed with density functional theory in a plane-wave PAW code, using r²SCAN0, a hybrid of r²SCAN with a quarter of exact exchange, with spin. DFT starts from a learned potential's guess (PET-MAD or PET-OMat) where that lies near the starting structure, and from the starting structure too where the guess goes far. A few collinear magnetic orders are tried wherever a moment survives, and the relaxation keeps the starting symmetry unless such an order lowers it. All this is at 0 K, for perfectly ordered crystals, without zero-point energy, spin–orbit coupling, a Hubbard U or long-range dispersion forces. Here r²SCAN relaxes each crystal first and searches its magnetic orders. r²SCAN0 then relaxes it again on a coarser k-mesh, and its energy is corrected to the usual mesh by the change that r²SCAN shows between the two. In HSE06, where we tested it, that leaves an error of about 2 meV per atom in an insulator, and up to 20 in a metal. Where both functionals give a crystal no moments and a gap of over 0.15 eV, and r²SCAN shows that the coarser mesh displaces its structure, that is corrected in the same way.", "caveats": ["Elemental Ni's magnetic order and energy are in doubt, since its d orbitals have several states. In our tests in HSE06, a ferromagnet of lower symmetry lay 0.05 eV per atom below the cubic one that was compared."]}, "notes": ["r²SCAN0 began from r²SCAN's result, and ran on a coarser k-mesh. Its energy is corrected to the usual mesh by the change that r²SCAN shows between the two, which in a metal leaves it uncertain by 5 to 20 meV per atom.", "Elemental Ni's magnetic order and energy are in doubt, since its d orbitals have several states. In our tests in HSE06, a ferromagnet of lower symmetry lay 0.05 eV per atom below the cubic one that was compared."], "values": {"volume_Å3_per_atom": 13.11, "density_g_per_cm3": 7.27, "formation_energy_eV_per_atom": -2.7, "magnetic_order": "antiferromagnetic", "net_spin_moment_μB_per_formula_unit": 0.0, "largest_atomic_spin_moment_μB": 1.39}, "structure": {"cell": {"a": 3.961, "c": 3.344}, "sites": [["La", "1a", 0, 0, 0], ["Ni", "1d", 0.5, 0.5, 0.5], ["O", "2e", 0, 0.5, 0.5]], "relaxed_in": "r²SCAN0", "starting_structure": "a calculated one from the Materials Project", "before_relaxation": {"space_group": "P4/mmm", "cell": {"a": 4.002, "c": 3.339}, "sites": [["La", "1a", 0, 0, 0], ["Ni", "1d", 0.5, 0.5, 0.5], ["O", "2e", 0, 0.5, 0.5]]}}, "notes_on_the_results": {"notes": ["Relaxed LaNiO₂: space group P4/mmm, 4 atoms in the primitive cell, 13.11 Å³ per atom, 7.27 g/cm³", "Neighbours: La has 8 O at 2.59 Å and 8 Ni at 3.26 Å [LaO₈ cube]. Ni has 4 O at 1.98 Å and 8 La at 3.26 Å. O has 2 Ni at 1.98 Å (180° apart) and 4 La at 2.59 Å. The shortest La–La distance is 3.34 Å and Ni–Ni 3.34 Å.", "Formation energy: −2.700 eV per atom, from double hcp La (space group P6_3/mmc), fcc Ni (space group Fm-3m, antiferromagnetic in the lowest state that our search found in r²SCAN0, unlike the real metal) and O₂ molecules.", "Magnetism: antiferromagnetic, with no net moment. Spins are parallel out to 3.34 Å, and opposed in all of the Ni–Ni pairs at 3.96 Å and in all at 5.18 Å. The spins form alternating (110) layers, 2.8 Å apart. The pairs that O bridges at over 140° are Ni–O–Ni at 3.96 Å (180°), all opposed. The moments within atomic spheres, whose radii are about 0.4 of each atom's shortest bond and so grow with it, are Ni ±1.39 μB. r²SCAN searched the magnetic orders from ten collinear starts, and its best with opposed spins was then relaxed in r²SCAN0, as were parallel spins. In r²SCAN0 it lies 84 meV per Ni below them, give or take 80 on these k-meshes. In r²SCAN itself, the best order with opposed spins lies 76 meV per Ni below parallel spins.", "r²SCAN had relaxed the crystal to 13.14 Å³ per atom.", "Band gap (r²SCAN0): not settled. The run ends with no gap, but an unscreened hybrid keeps a slight overlap of bands that its start had, so a gap of a few tenths of an eV isn't ruled out."]}, "run_times": {"this_calculation": ["r²SCAN single point, 22 runs: from 3 s (4 atoms, 160 k-points, spin-polarised) to 38 s (8 atoms, 882 k-points, spin-polarised) on 4 vCPUs, summing to 6.5 min.", "r²SCAN relaxation (4 atoms, 686 k-points, spin-polarised, 6 steps): 4 s on one H100 GPU.", "r²SCAN relaxation (4 atoms, 4,056 k-points, spin-polarised, 5 steps): 32 s on 4 vCPUs (Intel Xeon 6975P-C).", "r²SCAN relaxation (8 atoms, 350 k-points, spin-polarised, 5 steps): 7 s on 16 vCPUs (AMD EPYC).", "r²SCAN+U single point, 18 runs: from 4 s (4 atoms, 160 k-points, spin-polarised) to 29 s (8 atoms, 882 k-points, spin-polarised) on 4 vCPUs, summing to 3.1 min.", "r²SCAN+U search for the lowest filling of the orbitals, 2 runs (spin-polarised, light settings): 3 s (8 atoms, 45 k-points) and 7 s (4 atoms, 54 k-points) on 4 vCPUs.", "r²SCAN0 single point, 4 runs (spin-polarised): from 4.6 min (4 atoms, 432 k-points) to 8.8 min (8 atoms, 216 k-points) on 16 vCPUs (Intel Xeon), summing to 27 min.", "PBEsol+U single point, 4 runs (spin-polarised): from 5 s to 6 s (both of those: 8 atoms, 45 k-points) on 4 vCPUs (Intel Xeon), summing to 21 s.", "PBEsol+U search for the lowest filling of the orbitals, 2 runs (spin-polarised, light settings): 7 s (4 atoms, 54 k-points) and 8 s (8 atoms, 45 k-points) on 4 vCPUs (Intel Xeon).", "r²SCAN0 relaxation, 2 runs (spin-polarised, 5 steps): 8.0 min (4 atoms, 432 k-points) and 14 min (8 atoms, 216 k-points) on 16 vCPUs (Intel Xeon).", "Together these used 14 vCPU-hours and 4 s of an H100."]}}